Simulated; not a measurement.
{"formula": "TiCrRhZn", "space_group": "F-43m", "property": "plasma frequency and Fermi velocity", "method": {"name": "r²SCAN", "program": "The DFT code and BoltzTraP2 26.3.1", "known_error": "In our tests on 28 metals, its plasma frequencies missed the measured ones by 13% in the median and were mostly too high, most of all in the magnets Fe and FeSn, at 1.7 and 2.6 times the measured."}, "notes": ["BoltzTraP2 interpolated the bands from 752 irreducible k-points. The sums over the Fermi surface are at 300 K, without spin–orbit coupling. The plasma frequency is Drude's, unscreened. All electrons are taken to have one mean free path λ, which isn't calculated. Correlations that make electrons heavier are left out.", "These are the figures of the magnetic order that is given, and can change much with that order.", "The remaining notes are on the crystal's structure and ground state.", "r²SCAN puts the magnetic metals Cr, Fe and Co too low in energy beside many of their compounds, so one that has been made can seem unstable, most of all where that element is among its competing phases.", "r²SCAN can give a metal moments that are too large, or that the real one lacks, and can choose the wrong order."], "structure": {"cell": {"a": 6.083}, "sites": [["Ti", "4a", 0, 0, 0], ["Cr", "4c", 0.25, 0.25, 0.25], ["Rh", "4d", 0.75, 0.75, 0.75], ["Zn", "4b", 0.5, 0.5, 0.5]], "relaxed_in": "r²SCAN", "starting_structure": "a calculated one from the Open Quantum Materials Database"}, "values": {"plasma_frequency_eV": 1.63, "rms_fermi_velocity_1e5_m_per_s": 5.12, "resistivity_times_mean_free_path_1e-16_ohm_m2": 97.0, "spin_polarisation_of_current_percent": 100}, "ground_state": {"method": "r²SCAN", "program": "dft", "energy_above_hull_meV_per_atom": 37, "magnetic_order": "ferromagnetic"}, "notes_on_the_results": {"notes": ["The mean plasma frequency is 1.63 eV for the majority spin and 0.00 eV for the minority spin, which add in squares. In these sums the two spins have 0.05 and 0.00 states per eV and atom. With one relaxation time, the current's spin polarisation is 100%, in favour of the majority spin."]}, "run_times": {"this_property": ["r²SCAN single point with band energies, 6 runs (4 atoms, 16×16×16 k-mesh, spin-polarised): from 25 s (bands at 56 k-points) to 55 s (bands at 320 k-points) on 4 vCPUs (Intel Xeon), summing to 3.9 min.", "r²SCAN single point with band energies (4 atoms, 16×16×16 k-mesh, bands at 752 k-points, spin-polarised): 20 s on 16 vCPUs (Intel Xeon).", "BoltzTraP2, band interpolation and Boltzmann transport, 4 runs (4 atoms, 8 bands): from 8 s (56 irreducible k-points) to 16 s (752 irreducible k-points) on 4 vCPUs (AMD EPYC), summing to 41 s.", "Together these used 24 vCPU-minutes."]}}